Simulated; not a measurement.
{"formula": "FeIrCuGa", "space_group": "F-43m", "property": "relaxed structure and formation energy", "method": {"name": "r²SCAN", "program": "dft", "known_error": "On magnetic metals in our tests, it missed measured formation enthalpies by 0.08 eV per atom and volumes by 2% on average. Its competing phases and elements may have used any of our builds. Put on one zero, their energies agreed within 0.13 meV per atom in nine of ten, but about one magnetic run in fifty ended in another state."}, "notes": ["A learned potential took the relaxation's first steps, and DFT finished it. No distortion of lower symmetry was looked for, except any that an order of spins or orbitals brings, so the crystal may be unstable against one.", "The values with spin–orbit coupling rest on a further run, with no atom moved and the spins started along c. All the others leave it out.", "The hull is built from a list of measured and predicted phases of these elements, in the same method. Most of those were relaxed by a learned potential and then loosely by DFT, which in a few left the potential's cell as it was.", "In our tests the cohesive energies of 22 transition metals missed by 0.4 eV per atom on average, and a compound carries its elements' errors in proportion.", "The states at the Fermi level are averaged over about 0.1 eV.", "Our list of phases has no other structure of this formula, so none was compared.", "r²SCAN puts the magnetic metals Cr, Fe and Co too low in energy beside many of their compounds, so one that has been made can seem unstable, most of all where that element is among its competing phases. In our tests, the formation energies of CoSb, Co₂P, Zr₂Co, HfCo₂, FeGe, FeSi and Cr₃Si lay about 0.1 to 0.2 eV per atom above measured ones, but those of Pt's alloys with Cr or Fe (CrPt₃, FePt, FePt₃ and Fe₃Pt) lay about as far below.", "r²SCAN can give a metal moments that are too large, or that the real one lacks, and can choose the wrong order."], "values": {"formation_energy_eV_per_atom": -0.193, "energy_above_hull_meV_per_atom": 77, "cohesive_energy_eV_per_atom": 4.82, "band_gap_eV": 0.0, "states_at_fermi_level_per_eV_per_atom": 0.5, "unenhanced_sommerfeld_coefficient_mJ_per_K2_per_mol_of_atoms": 1.18, "density_g_per_cm3": 12.06, "volume_Å3_per_atom": 13.12, "magnetic_order": "ferromagnetic", "kind_of_order_is_decided_in_this_method": true, "net_moment_μB_per_formula_unit": 3.17, "formation_energy_with_spin_orbit_eV_per_atom": -0.186, "band_gap_with_spin_orbit_eV": 0.0, "states_at_fermi_level_with_spin_orbit_per_eV_per_atom": 0.46, "dimensions_of_bonding": 3, "is_polar": false, "nearest_neighbours_Å": {"Fe–Cu": 2.57, "Fe–Ir": 2.57, "Ir–Ga": 2.57}, "neighbours": {"Fe": "4 Cu at 2.57 Å, 4 Ir at 2.57 Å and 6 Ga at 2.97 Å", "Ir": "4 Fe at 2.57 Å, 4 Ga at 2.57 Å and 6 Cu at 2.97 Å", "Cu": "4 Fe at 2.57 Å, 4 Ga at 2.57 Å and 6 Ir at 2.97 Å", "Ga": "4 Ir at 2.57 Å, 4 Cu at 2.57 Å and 6 Fe at 2.97 Å"}, "lowest_mixture_of_other_formulas": [{"formula": "Ir3Ga5", "space_group": "P-4n2", "share_of_atoms": 0.333, "formation_energy_eV_per_atom": -0.517, "structure_is_from": "the Materials Project"}, {"formula": "Fe3Ir", "space_group": "P4/mmm", "share_of_atoms": 0.25, "formation_energy_eV_per_atom": -0.164, "structure_is_by_analogy": true}, {"formula": "Cu", "share_of_atoms": 0.25}, {"formula": "Fe3Ir3Ga2", "space_group": "Ibam", "share_of_atoms": 0.167, "formation_energy_eV_per_atom": -0.338, "structure_is_from": "our own calculations"}], "energy_above_that_mixture_meV_per_atom": 77}, "structure": {"cell": {"a": 5.943}, "sites": [["Fe", "4a", 0, 0, 0], ["Ir", "4c", 0.25, 0.25, 0.25], ["Cu", "4d", 0.75, 0.75, 0.75], ["Ga", "4b", 0.5, 0.5, 0.5]], "relaxed_in": "r²SCAN", "before_relaxation": {"source": "a calculated one from the Open Quantum Materials Database", "space_group": "F-43m", "cell": {"a": 5.979}, "sites": [["Fe", "4a", 0, 0, 0], ["Ir", "4c", 0.25, 0.25, 0.25], ["Cu", "4d", 0.75, 0.75, 0.75], ["Ga", "4b", 0.5, 0.5, 0.5]]}}, "notes_on_the_results": {"notes": ["The formation energy is relative to ferromagnetic bcc Fe, fcc Ir, fcc Cu and α-Ga."]}, "run_times": {"relaxation_and_ground_state": ["The learned potential PET-OMat, first guess at the structure, which DFT may not use (4 atoms): 15 s on 4 vCPUs (AMD EPYC).", "r²SCAN single point, 12 runs: from 6 s (4 atoms, 6×6×6 k-mesh, spin-polarised) to 55 s (16 atoms, 216 k-points, spin-polarised, light settings) on 4 vCPUs (AMD EPYC), summing to 4.7 min.", "r²SCAN single point, 2 runs (16 atoms, spin-polarised): 15 s (432 k-points) and 16 s (256 k-points, light settings) on 16 vCPUs (AMD EPYC).", "r²SCAN relaxation (4 atoms, 9×9×9 k-mesh, spin-polarised, 4 steps): 15 s on 4 vCPUs (AMD EPYC).", "r²SCAN relaxation, 6 runs (spin-polarised): from 11 s (8 atoms, 360 k-points, 4 steps) to 23 s (8 atoms, 392 k-points, 7 steps) on 16 vCPUs (AMD EPYC), summing to 96 s.", "r²SCAN single point with band energies, 2 runs (4 atoms, 16×16×16 k-mesh, spin-polarised): 21 s (bands at 6 k-points) and 24 s (bands at 145 k-points) on 4 vCPUs (AMD EPYC).", "r²SCAN single point with density of states (4 atoms, 14×14×14 k-mesh, spin-polarised): 16 s on 4 vCPUs (AMD EPYC).", "r²SCAN+SOC single point with density of states (4 atoms, 14×14×14 k-mesh): 33 s on 16 vCPUs (AMD EPYC).", "Together these used 67 vCPU-minutes."]}}